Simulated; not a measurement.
{"formula": "Cu2ZnGeS4", "space_group": "I-42m", "property": "point defect", "of": {"defect": "Ge on Zn's site"}, "method": {"name": "r²SCAN supercell at one k-point, searched from several starting structures in PBEsol, corrected for its size, and set against HSE06's band edges", "program": "VASP 6.6.1, with our DFT code for the band edges and the permittivity, and pydefect 0.10.1 for the correction", "known_error": "This sort of defect wasn't checked systematically, but donors' levels deeper than 0.1 eV were 0.4 eV from measured ones on average, and anion vacancies' 0.6 eV; formation energies were 0.5 eV off for Schottky and Frenkel pairs, nearly all in halides, and a like calculation of neutral oxygen vacancies was 0.8 eV off."}, "notes": ["Charges from +2 to 0 were calculated, in a supercell of 48 atoms whose images lie 9.9 Å apart. There, at one mean-value k-point, away from Γ, VASP relaxed eight defect structures with PBEsol, and then, with r²SCAN, the best at each charge that the defect held. A relaxation stops, often at its first step in the second functional, once it is predicted to gain under 4 meV more in the first or 8 meV in the second, and that gain is counted. One that runs out of steps may have up to 50 meV left. The size correction (after Kumagai and Oba) uses a static permittivity of 10.0 to 10.7 by axis.", "The remaining notes are on the crystal's structure and ground state.", "r²SCAN puts Cu's and Ag's filled d levels too high, so such a compound's gap is typically 0.6 to 1.1 eV too narrow, and can close."], "caution": "Some of these results are doubtful; see the notes after them.", "values": {"host_band_gap_eV": 1.64, "stable_charges": [2, 1, 0], "further_charges_may_be_stable": true, "transition_levels": [{"charges": "+2/+1", "above_valence_band_eV": 0.38, "below_conduction_band_eV": 1.27}, {"charges": "+1/0", "above_valence_band_eV": 0.62, "below_conduction_band_eV": 1.02}], "formation_energy_with_fermi_level_at_valence_band_top_eV": {"+2": 0.12, "+1": 0.49, "0": 1.11}, "formation_energy_with_fermi_level_in_mid_gap_eV": 1.11, "growth_for_these_energies": {"favours_the_defect": "most", "chemical_potentials_from_elements_at_0_K_eV": {"Ge": 0.0, "Zn": -1.37}, "in_equilibrium_with": ["elemental Ge", "solid GeS₂ from the Materials Project", "solid Cu₅Ge₂S₇ (structure by analogy)"]}, "opposite_growth": {"chemical_potentials_from_elements_at_0_K_eV": {"Ge": 0.0, "Zn": -1.31}, "in_equilibrium_with": ["solid ZnS from the Materials Project", "solid Cu₅Ge₂S₇ (structure by analogy)"], "adds_to_formation_energy_eV": 0.06}, "unpaired_electrons": {"+2": 0, "+1": 1, "0": 0}, "capture_of_a_carrier": {"charge_before": 1, "captures": "electron", "zero_phonon_line_eV": 1.02, "relaxation_energy_eV": 0.28, "mean_phonon_energy_meV": 34, "huang_rhys_factor": 8.2, "classical_barrier_to_nonradiative_capture_eV": 0.49, "emission_peak_if_radiative_eV": 0.74, "emission_width_at_300_K_eV": 0.3}}, "structure": {"cell": {"a": 5.28, "c": 10.626}, "sites": [["Cu", "4d", 0, 0.5, 0.25], ["Zn", "2a", 0, 0, 0], ["Ge", "2b", 0, 0, 0.5], ["S", "8i", 0.2422, 0.2422, 0.373]], "relaxed_in": "r²SCAN", "starting_structure": "a calculated one from the Materials Project"}, "ground_state": {"method": "r²SCAN", "program": "our DFT code", "energy_above_hull_meV_per_atom": 0, "magnetic_order": "none"}, "notes_on_the_results": {"notes": ["Aligned by the mean electrostatic potential, HSE06's valence-band top lies 0.67 eV below r²SCAN's, and its conduction-band bottom 0.16 eV above r²SCAN's, whose gap is 0.80 eV with the supercell's settings. Unless it is said below, a deep level stays put while those edges move, so its depth changes by that edge's shift.", "At a charge of +2, it has 4 S at 2.32 Å, where Zn had 4 S at 2.35 Å. At a charge of +1, with one unpaired electron and 68% of the atoms' spin on one Ge and four S, it has 4 S at 2.47 Å, where Zn had 4 S at 2.35 Å. At a charge of 0, it has 4 S at 2.57 Å, where Zn had 4 S at 2.35 Å.", "At a charge of +1 the defect can capture an electron from the conduction-band bottom, which frees 1.02 eV. The atoms then move, by 1.8 amu^½ Å in mass-weighted distance, and give 0.28 eV to phonons, so the emission peaks at 0.74 eV. Of that relaxation, 0.05 eV is the correction for the cell's size, mostly for the ions' polarisation beyond it. The motion and its forces are only those within the cell. By the forces that set off that motion, the phonons' mean energy is 34 meV, and so the Huang–Rhys factor is 8.2. That makes the band 0.23 eV wide at half its height in the cold, and 0.30 eV at 300 K. The two states' parabolas cross 0.49 eV up, which is the classical barrier to capture without light. Any error in HSE06's gap passes into these energies. Stiff modes rule the phonons' mean energy, so the Huang–Rhys factor is a lower bound. In our tests in GaN, this method's emission peaks were 0.15 to 0.9 eV too low.", "No run was made at a negative charge, since the search stops where PBEsol shows no level of the defect's own for more electrons, so such a state isn't ruled out.", "The level (+2/+1) lies inside r²SCAN's own valence band, and would leave the gap if it moved with that edge to HSE06's. The level (+1/0) lies inside r²SCAN's own valence band, and would leave the gap if it moved with that edge to HSE06's. Only the nearest neighbours are listed, so longer bonds may be left out.", "Another form of this crystal is 5 meV per atom lower, so this one may be unstable to a distortion that this supercell can't hold."]}, "run_times": {"this_property": ["Our DFT code, r²SCAN single point (8 atoms, 75 k-points): 4 s on 4 vCPUs (AMD EPYC).", "Our DFT code, HSE06 single point with band energies (8 atoms, 5×5×5 k-mesh, bands at 1 k-point): 28 s on 16 vCPUs (AMD EPYC).", "Our DFT code, r²SCAN single point with band energies (8 atoms, 147 k-points, bands at 4 k-points): 6 s on 4 vCPUs (AMD EPYC).", "Our DFT code, r²SCAN DFPT Γ-point phonons, permittivity and Born charges with their ground state (8 atoms, 245 k-points, 2,400-point non-uniform k-mesh for the field's response in a reduced basis): 9.8 min on 16 vCPUs (AMD EPYC).", "pydefect, finite-size charge corrections, 7 runs: 2 to 3 s each on 4 vCPUs (AMD EPYC), summing to 17 s.", "Its runs, timed or not, include those on the perfect crystal, and any on an element, but not those behind its hull of competing phases."]}}